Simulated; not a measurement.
{"formula": "PdAg7", "space_group": "Fm-3m", "property": "orbital make-up of the electronic states", "method": {"name": "r²SCAN, with Löwdin's projections of the states", "program": "our DFT code", "known_error": "In our tests on 61 crystals, our DFT code and VASP agreed within 0.05 eV on a centre and 1 point on a share nine times in ten, but another choice of orbitals often changes a share by 10 to 60% of itself, and typically moves a centre by 0.1 eV, or by 0.3 for an early metal's d and 0.7 for a metal's p."}, "notes": ["Our DFT code projects the states on free atoms' orbitals, made orthogonal by Löwdin's method, and our own script averages over energy, so counts and shares are approximate.", "A shell's centre is the mean energy of the middle 80% of its filled states, over all its element's atoms, and its marks are the means around their 10% and 90% points. Its count includes its share of the bonds, so a formally empty shell has one too.", "Energies are from the Fermi level, and states are counted down to −12 eV. A shell may have gaps between its marks, so its centre is a mean and needn't be a level. Weight in a distant band can pull a mark far out, and the centre too.", "Densities of states are of both spins, and are converged to about 5%, except beside narrow peaks and in dips. Those at the Fermi level are averaged over about 0.1 eV, so beside a steep edge they take in its tail."], "caution": "Some of these results are doubtful; see the notes after them.", "structure": {"cell": {"a": 8.15}, "sites": [["Pd", "4a", 0, 0, 0], ["Ag", "4b", 0.5, 0.5, 0.5], ["Ag", "24d", 0, 0.25, 0.25]], "relaxed_in": "r²SCAN", "starting_structure": "a calculated one from the Alexandria database"}, "values": {"filled_shells": {"Pd 4d": {"electrons_per_atom": 9.6, "centre_eV": -2.18, "lower_mark_eV": -4.7, "upper_mark_eV": -1.4}, "Ag 4d": {"electrons_per_atom": 9.9, "centre_eV": -4.66, "lower_mark_eV": -6.0, "upper_mark_eV": -3.2}}, "states_at_the_fermi_level_per_eV_per_atom": 0.22, "mean_states_per_eV_per_atom_in_ranges_from_the_fermi_level": {"−1.5 to 0 eV": 0.29, "−0.3 to 0 eV": 0.24, "0 to 0.3 eV": 0.2, "0 to 1.5 eV": 0.26}, "shares_at_the_fermi_level_percent": {"Ag 4d": 12, "Pd 4d": 9, "the rest": 79}, "states_at_the_fermi_level_per_eV_per_atom_of_its_element": {"Pd 4d": 0.15, "Ag 4d": 0.031}}, "ground_state": {"method": "r²SCAN", "program": "our DFT code", "energy_above_hull_meV_per_atom": 0, "magnetic_order": "none"}, "notes_on_the_results": {"notes": ["Within 1.5 eV of the Fermi level the density of states, per eV and atom and averaged over about 0.1 eV, is highest (0.69) at the lower end of that range. Within 1.5 eV of the Fermi level it is lowest (0.20) at +0.10 eV.", "The rest of the states lies in shells that aren't named, such as most elements' outer s, or in no orbital, as between the atoms. At the Fermi level it is so large that the named shells are a poor description. Most metals' empty p shells aren't projected on, so their neighbours' counts and shares take in part of that weight."]}, "run_times": {"this_property": ["Our DFT code, r²SCAN single point with density of states (8 atoms, 8×8×8 k-mesh, 14×14×14 k-mesh for the density of states): 22 s on 4 vCPUs (AMD EPYC)."]}}